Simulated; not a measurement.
{"formula": "La4Si4I3", "space_group": "C2/m", "property": "Bader charges", "method": {"name": "r²SCAN+rVV10, with Bader's analysis of the density", "program": "our DFT code", "known_error": "In our tests on over 100 crystals, our DFT code's and VASP's mean charges of an element differed by 0.01 e in the median, and by about 0.3 e at most, in perchlorates, where our DFT code's match a calculation with all the electrons."}, "notes": ["Sites are numbered by element in the order of the structure's list, and are given only where an element's atoms differ by 0.05 e or more.", "A Bader charge is not an oxidation state: in a salt it's usually smaller, and in an alloy it also counts how the atoms share the space.", "Our own script averages the atoms' charges, and gives any maximum of the density on a bond between two like atoms of a non-metal or metalloid to those atoms.", "Electrons between the atoms, as in an electride, count as an atom's unless the density has a maximum there.", "The values leave out spin–orbit coupling."], "structure": {"cell": {"a": 24.465, "b": 4.26, "c": 12.574, "beta": 97.72}, "sites": [["La", "4i", 0.0042, 0, 0.1662], ["La", "4i", 0.1386, 0, 0.7088], ["La", "4i", 0.1442, 0, 0.023], ["La", "4i", 0.4255, 0, 0.5544], ["Si", "4i", 0.0233, 0, 0.591], ["Si", "4i", 0.4043, 0, 0.141], ["Si", "4i", 0.4493, 0, 0.9849], ["Si", "4i", 0.4572, 0, 0.318], ["I", "4i", 0.1333, 0, 0.2899], ["I", "4i", 0.2571, 0, 0.8692], ["I", "4i", 0.2987, 0, 0.4264]], "relaxed_in": "r²SCAN+rVV10", "starting_structure": "a calculated one from the Materials Project"}, "values": {"mean_charges_e": {"La": 1.47, "Si": -0.95, "I": -0.7}, "charges_of_unlike_sites_e": {"La1": 1.45, "La2": 1.47, "La3": 1.53, "La4": 1.44, "Si1": -0.89, "Si2": -1.02, "Si3": -1.02, "Si4": -0.86}, "mean_basin_volumes_Å3": {"La": 23.6, "Si": 24.0, "I": 44.7}}, "ground_state": {"method": "r²SCAN+rVV10", "program": "our DFT code", "energy_above_hull_meV_per_atom": 0, "magnetic_order": "none"}, "run_times": {"this_property": ["Our DFT code, r²SCAN+rVV10 single point with Bader charges (22 atoms, 144 k-points): 47 s on 16 vCPUs (AMD EPYC)."]}}